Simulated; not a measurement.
{"formula": "Cs2CuCl4", "space_group": "Pnma", "property": "the elastic constants, and the bulk, shear and Young's moduli, in HSE06+D3", "method": {"name": "small strains in HSE06, starting from the crystal as relaxed in HSE06+D3", "program": "dft", "run_in": "HSE06+D3", "as_run": ["The DFT code strained the relaxed crystal in HSE06+D3. Its stresses aren't corrected for its coarse k-mesh, since we make no such correction for a magnetic insulator."], "in_general": "The crystal is relaxed in HSE06, with D3 dispersion if its ground state is in HSE06+D3 or has layers, chains or molecules, and strained slightly along each independent direction, in its magnetic order. Each cell's atoms are relaxed on a coarse k-mesh, and r²SCAN's change of stress on a fine one corrects for that, except in magnetic, correlated or nearly gapless insulators. The moduli are Hill's means at 0 K. The DFT code relaxes the crystal and each strained cell's atoms, and gives the stresses. Our own scripts combine them and fit the constants."}, "notes": ["The DFT code strained the relaxed crystal in HSE06+D3. Its stresses aren't corrected for its coarse k-mesh, since we make no such correction for a magnetic insulator."], "caution": "Some of these results are doubtful; see the notes after them.", "structure": {"cell": {"a": 9.667, "b": 7.499, "c": 12.204}, "sites": [["Cs", "4c", 0.0083, 0.25, 0.1709], ["Cs", "4c", 0.1329, 0.25, 0.6045], ["Cu", "4c", 0.2308, 0.25, 0.9182], ["Cl", "4c", 0.0026, 0.25, 0.8787], ["Cl", "4c", 0.348, 0.25, 0.0771], ["Cl", "8d", 0.2071, 0.0173, 0.3566]], "relaxed_in": "HSE06+D3", "starting_structure": "a measured one from the Crystallography Open Database"}, "values": {"bulk_modulus_in_HSE06+D3_in_GPa": 15, "shear_modulus_in_HSE06+D3_in_GPa": 4, "Young's_modulus_in_HSE06+D3_in_GPa": 12}, "notes_on_the_results": {"notes": ["Elastic constants in GPa (atoms relaxed under strains of about 1%, x along a and y in the plane of a and b, averaged over magnetic domains): C₁₁ = 27.7, C₁₂ = 7.0, C₁₃ = 12.0, C₂₂ = 27.5, C₂₃ = 9.4, C₃₃ = 27.1, C₄₄ = 0.8, C₅₅ = 6.7, C₆₆ = 4.5.", "A polycrystal, by Hill's mean: bulk modulus 15.4 GPa, shear modulus 4.4 GPa, Young's modulus 11.9 GPa, Poisson's ratio 0.37. The crystal is so anisotropic that the mean is only a rough guide, since Reuss's and Voigt's bounds put the shear modulus between 2.7 and 6.0 GPa."], "on_the_method": {"caveats": ["Its ground state is ferrimagnetic by opposed spins, unequal in size or number, on sites that are all alike in the starting structure."]}}, "run_times": {"this_calculation": ["HSE06+D3 relaxation in a fixed cell for the elastic constants, 9 runs (28 atoms, 12 k-points, spin-polarised): from 1.8 min (4 steps) to 5.8 min (5 steps) on 32 vCPUs, summing to 29 min."]}}